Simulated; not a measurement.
{"material": "amorphous Ge₃₈Se₆₂", "family": "infrared chalcogenide glasses", "design": {"base": "Ge", "second": "Se", "second_percent": 62, "third": null, "third_percent": 0, "fourth": null, "fourth_percent": 0}, "nominal_atomic_percent": {"Ge": 38.0, "Se": 62.0}, "method": "One cell of this glass, which learned potentials quenched from the melt and DFT then relaxed. One cell's values scatter about the glass's. The melts were cooled under a load, which was chosen to bring six trial glasses near their measured densities. So fast a quench leaves more disorder than a real glass has, and the composition may really crystallise or unmix. VASP then calculated the cells in r²SCAN+rVV10 at one k-point, without spin. A cell counts as relaxed if no force is over 0.15 eV/Å. A learned potential proposes how the ions follow a strain or a field, and directions in which it slides are pinned. That can leave one cell's modulus a fifth too high. The moduli are Voigt's averages, an upper bound. Neighbours are counted within 0.4 Å of the sum of their covalent radii but not across four-membered rings, and their means are over the atoms. The mean bond length averages each kind of bond's median. The formation energy is from the elements' crystals and molecules, whose runs had their own cutoff and k-meshes, with no correction. The electrons' responses are plain r²SCAN's. The spectrum is of independent electrons on a finer mesh, with the empty bands raised by HSE06's shift. Tauc's line is fitted where α is 100,000 to 400,000 per cm. The index is at 1550 nm, from that spectrum alone. The index leaves out the defects' absorption, below the Tauc gap or under 0.25 eV in r²SCAN. A nearly gapless cell's index can be a fifth from the others'.", "check_against_measurements": {"summary": "Against measurements on chalcogenide films and glasses, this method's mean error, and its root-mean-square error in a change, were: density 3% low and 4% (32 cases, and 1 with no value); Young's modulus 14% low and 20% (32 cases); index 7% high and 11% (18 cases); dielectric constant κ 4% high and 24% (8 cases, and 2 with no value); Tauc gap 22% low and 29% (27 cases). Over amorphous materials of all sorts, they were 1% high and 2% for 50 bond lengths, and 1% high and 13% for 53 coordination numbers. Between like materials the Tauc gap did no better than predicting no change. There were too few cases to judge dielectric constant κ. No formation energy or thermal conductivity was compared.", "properties": {"density": {"bar": "met", "least_change_taken_as_resolved": "10%"}, "Young's modulus": {"bar": "missed, with an error in a change of 20%, against a bar of 13% and 44% for predicting no change", "least_change_taken_as_resolved": "22%"}, "refractive index": {"bar": "missed, with an error in a change of 11%, against a bar of 3.5% and 22% for predicting no change", "least_change_taken_as_resolved": "13%"}, "mean bond length": {"bar": "missed, with an error in a change of 2.7% among films, against a bar of 2% and 22% for predicting no change", "least_change_taken_as_resolved": "4%"}, "mean coordination number": {"bar": "missed, with an error in a change of 13% (15% among films), against a bar of 10% and 69% for predicting no change", "least_change_taken_as_resolved": "17%"}}, "failed": {"Tauc gap, between like materials": "an error in a change of 29%, against a bar of 9% and 24% for predicting no change"}}, "atoms_in_the_cell": {"Ge": 38, "Se": 62}, "density_g_per_cm3": 4.406, "youngs_modulus_gpa": 21.111, "mean_coordination": 2.7, "mean_bond_length_angstrom": 2.402, "formation_energy_ev_per_atom": -0.191, "static_dielectric_constant": 10.952, "refractive_index": 2.68, "tauc_gap_ev": 1.398, "bulk_modulus_gpa": 16.221, "shear_modulus_gpa": 8.227, "electronic_dielectric_constant": 6.89, "hse06_gap_between_levels_at_gamma_ev": 1.591, "failures": [], "structure_from_the_learned_potential": {"cubic_cell_side_angstrom": 14.189, "positions_angstrom": {"Ge": [[10.068, 12.709, 9.193], [8.909, 5.109, 10.162], [14.139, 4.058, 13.531], [1.208, 13.219, 4.413], [5.912, 5.54, 1.423], [10.915, 9.955, 6.87], [12.103, 1.232, 14.142], [0.641, 0.432, 12.116], [3.649, 1.949, 5.182], [4.449, 9.433, 10.605], [3.475, 5.3, 13.44], [6.096, 0.25, 5.783], [11.461, 2.535, 5.998], [14.09, 4.535, 7.955], [13.525, 10.248, 13.565], [7.497, 11.263, 11.343], [3.331, 6.119, 9.32], [6.145, 11.859, 3.038], [11.603, 7.659, 9.799], [10.981, 8.067, 0.665], [8.442, 12.027, 5.494], [6.902, 2.938, 13.674], [5.524, 8.221, 4.099], [9.563, 13.115, 13.001], [3.36, 5.535, 4.009], [11.686, 8.54, 3.627], [4.783, 8.484, 7.11], [9.352, 2.824, 9.077], [0.005, 7.358, 1.382], [0.638, 10.477, 3.006], [12.485, 3.142, 2.599], [1.815, 11.801, 11.795], [1.683, 3.608, 10.703], [12.682, 13.16, 7.13], [8.597, 6.094, 13.113], [6.178, 14.006, 0.247], [7.023, 0.618, 10.852], [10.879, 5.949, 7.007]], "Se": [[12.62, 1.182, 11.786], [4.898, 7.188, 0.181], [6.936, 5.739, 11.493], [11.144, 13.262, 0.501], [0.666, 2.493, 8.877], [10.819, 3.018, 0.666], [11.718, 1.05, 7.821], [7.506, 12.002, 13.721], [13.668, 12.544, 2.909], [4.553, 12.966, 1.577], [0.408, 10.01, 11.343], [4.191, 0.734, 7.154], [4.727, 3.565, 0.9], [5.585, 9.619, 2.229], [1.507, 5.341, 0.902], [5.209, 0.772, 12.469], [6.03, 5.839, 3.83], [7.739, 1.262, 1.125], [12.093, 5.155, 9.12], [1.39, 6.451, 7.908], [1.917, 2.393, 12.766], [6.852, 2.294, 9.269], [3.345, 7.944, 5.171], [13.975, 1.472, 1.315], [8.173, 4.882, 0.976], [12.663, 8.63, 7.717], [1.719, 13.635, 10.252], [11.28, 1.403, 3.997], [1.369, 9.56, 0.891], [3.072, 7.584, 11.19], [8.301, 0.14, 6.489], [3.941, 10.273, 8.408], [5.726, 1.791, 4.038], [9.9, 8.606, 5.159], [0.821, 13.185, 6.753], [11.364, 10.087, 1.85], [9.108, 10.546, 8.233], [9.434, 3.749, 6.675], [6.68, 12.74, 9.717], [2.594, 11.289, 4.076], [12.824, 7.69, 13.378], [8.892, 8.346, 13.786], [9.957, 11.318, 11.422], [6.797, 9.045, 10.992], [5.387, 6.548, 8.24], [5.528, 12.133, 5.319], [6.805, 8.907, 5.95], [8.336, 12.494, 2.877], [1.908, 1.185, 3.717], [9.312, 7.091, 8.756], [3.908, 3.963, 10.018], [13.324, 4.117, 5.74], [0.541, 5.48, 11.442], [4.041, 11.076, 12.254], [10.457, 5.169, 12.046], [12.475, 12.114, 9.195], [9.181, 0.944, 11.821], [3.167, 4.13, 5.961], [13.898, 8.815, 4.491], [11.388, 11.901, 5.514], [11.147, 6.511, 2.462], [1.098, 12.972, 13.76]]}}, "structure_relaxed_by_dft": {"cubic_cell_side_angstrom": 14.236, "positions_angstrom": {"Ge": [[10.146, 12.645, 9.492], [8.92, 5.117, 10.098], [0.033, 3.959, 13.66], [1.215, 13.191, 4.495], [6.125, 5.711, 1.371], [11.02, 10.052, 6.77], [12.236, 1.197, 14.207], [0.791, 0.343, 12.245], [3.611, 2.028, 5.222], [4.324, 9.327, 10.252], [3.608, 5.396, 13.49], [6.092, 0.423, 5.933], [11.494, 2.461, 5.998], [14.036, 4.31, 8.003], [13.627, 10.308, 13.6], [7.135, 10.912, 11.462], [3.225, 5.982, 9.285], [6.195, 12.04, 3.22], [10.841, 8.503, 9.66], [11.01, 8.141, 0.585], [8.304, 12.178, 5.788], [6.969, 2.977, 13.729], [5.592, 8.376, 4.059], [9.582, 13.112, 13.133], [3.608, 5.501, 3.748], [11.656, 8.624, 3.592], [4.458, 8.373, 6.991], [9.348, 2.786, 9.143], [14.22, 7.362, 1.369], [0.68, 10.443, 3.072], [12.546, 3.051, 2.645], [1.977, 11.749, 11.846], [1.69, 3.512, 10.777], [12.711, 13.215, 7.269], [8.679, 6.206, 13.021], [6.441, 14.136, 0.435], [7.122, 0.522, 10.954], [11.013, 5.865, 6.999]], "Se": [[12.812, 1.062, 11.867], [5.054, 7.323, 0.107], [6.996, 5.878, 11.445], [11.175, 13.398, 0.61], [0.739, 2.33, 8.956], [11.075, 3.133, 0.564], [11.781, 1.064, 7.886], [7.626, 12.176, 14.097], [13.772, 12.513, 2.931], [4.702, 13.187, 1.727], [0.479, 10.026, 11.385], [4.203, 1.002, 7.285], [4.837, 3.754, 0.991], [5.71, 9.839, 2.259], [1.576, 5.458, 0.912], [5.386, 0.771, 12.684], [6.371, 6.107, 3.754], [7.836, 1.531, 1.303], [12.113, 5.038, 9.097], [1.217, 6.284, 8.008], [2.027, 2.332, 12.874], [6.878, 2.359, 9.515], [3.298, 7.887, 4.832], [14.094, 1.42, 1.385], [8.342, 4.986, 0.851], [12.588, 8.684, 7.82], [1.891, 13.646, 10.369], [11.175, 1.373, 3.966], [1.393, 9.503, 0.961], [3.141, 7.471, 11.151], [8.273, 0.285, 6.692], [3.077, 9.84, 8.221], [5.708, 1.88, 4.108], [9.857, 8.8, 5.094], [0.796, 13.08, 6.823], [11.444, 10.159, 1.782], [9.394, 10.351, 8.465], [9.507, 3.717, 6.689], [6.82, 12.727, 9.824], [2.622, 11.263, 4.176], [12.886, 7.756, 13.365], [8.931, 8.455, 13.752], [10.042, 11.296, 11.657], [6.546, 9.266, 9.557], [5.136, 6.36, 7.955], [5.486, 12.326, 5.498], [6.543, 9.074, 6.101], [8.43, 12.634, 3.294], [1.872, 1.132, 3.825], [9.201, 6.918, 8.452], [3.918, 3.898, 10.116], [13.475, 3.851, 5.72], [0.472, 5.33, 11.528], [4.188, 10.854, 12.124], [10.544, 5.339, 11.921], [12.614, 12.199, 9.359], [9.257, 0.922, 11.981], [2.979, 4.258, 5.719], [13.849, 8.824, 4.526], [11.335, 12.124, 5.599], [11.094, 6.607, 2.43], [1.294, 12.901, 13.856]]}}, "run_times": ["melt and quench on a learned NEP in LAMMPS, and an anneal on PET-MAD-S 1.6, 6 runs (100 atoms): 821 to 847 s each on 4 vCPUs (AMD EPYC).", "r²SCAN+rVV10 relaxation in VASP, 6 runs (100 atoms): 348 to 2,432 s each on 16 vCPUs (AMD EPYC, Intel Xeon).", "r²SCAN response to a field in VASP, 4 runs (100 atoms): 1,150 to 2,732 s each on 16 vCPUs (AMD EPYC, Intel Xeon).", "r²SCAN+rVV10 force constants in VASP, 4 runs (100 atoms): 336 to 607 s each on 16 vCPUs (AMD EPYC).", "r²SCAN+rVV10 elastic constants in VASP, 6 runs (100 atoms): 732 to 1,414 s each on 16 vCPUs (AMD EPYC, Intel Xeon).", "HSE06 levels in VASP, 4 runs (100 atoms): 154 to 227 s each on 16 vCPUs (AMD EPYC, Intel Xeon).", "r²SCAN optical spectrum in VASP, 4 runs (100 atoms): 423 to 670 s each on 16 vCPUs (AMD EPYC, Intel Xeon)."]}